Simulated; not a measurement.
{"formula": "Li2ZnGe", "space_group": "F-43m", "property": "the band gap in LAK, TASK, mTASK or HLE17, semilocal stand-ins for a hybrid", "method": {"name": "a meta-GGA made for gaps, starting from the crystal as relaxed in r²SCAN", "program": "VASP 6.6.1", "settings": {"functional": "HLE17"}, "run_in": "HLE17", "in_general": "Each meta-GGA is self-consistent on the ground state's structure and magnetic order, without spin–orbit coupling. In our tests against measured gaps, mean errors for s–p semiconductors and wide-gap insulators were: TASK +0.1 and −0.5 eV, mTASK +0.4 and +0.5, LAK −0.2 and −2.4, HLE17 −0.3 and −1.7, and r²SCAN −0.6 and −2.5. All were low for oxides with empty d shells, and TASK averaged −0.7 in oxides and fluorides. VASP gives the levels, and our own scripts find the band edges. Any check in GPAW calls Libxc through a wrapper of our own for LAK and HLE17, and makes some of its PAW files afresh.", "caveats": ["HLE17's authors scaled its exchange and correlation empirically, partly to match semiconductors' measured band gaps, and this crystal may have been among those used."]}, "structure": {"cell": {"a": 6.099}, "sites": [["Li", "4a", 0, 0, 0], ["Li", "4c", 0.25, 0.25, 0.25], ["Zn", "4b", 0.5, 0.5, 0.5], ["Ge", "4d", 0.75, 0.75, 0.75]], "relaxed_in": "r²SCAN", "starting_structure": "a measured one from the Crystallography Open Database"}, "values": {"band_gap_in_HLE17_in_eV": 0.26, "excess_of_the_least_direct_gap_over_the_band_gap_in_HLE17_in_eV": 0.27}, "notes_on_the_results": {"notes": ["Band gap in HLE17, by VASP, on the structure that r²SCAN gave: 0.26 eV, indirect, from Γ to X. The least direct gap is 0.54 eV, at Γ.", "Band gap in r²SCAN itself, by our DFT code in the ground state: 0.29 eV, indirect, from Γ to X."]}, "run_times": {"this_calculation": ["VASP, HLE17 ground state and band-edge search (4 atoms, 7×7×7 k-mesh): 65 s on 16 vCPUs (AMD EPYC)."]}}